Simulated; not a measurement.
{"film": "borophosphosilicate glass with three B and two P to 14 Si", "guest": "Zr", "charge": "+1", "method": "Plane-wave PAW DFT in our DFT code, at Γ, in fixed periodic cells with one added atom of the guest. Many starts were proposed by a learned potential, and r²SCAN found every structure here, with a cutoff of 330 eV, coarse grids and a held total spin. Energies are single points at those structures, with a free spin and the program's search for lower electronic states, in r²SCAN, r²SCAN+rVV10 and PBEsol at 570 eV, and in HSE06 and DD-PBE0 at 510 eV. (The cutoffs are smooth, and the program's warnings quote their upper ends, 10% higher.) Another method may prefer another site, spin or path than r²SCAN's. DD-PBE0 is PBE0 with 1/ε∞ of exact exchange, here 0.46. A full shell with a wide gap was tested for a magnetic state only in r²SCAN. There is no spin–orbit coupling, and no thermal or zero-point term. A cell's highest filled and lowest empty Kohn–Sham levels are given where they lie at the guest, shifted for its images, which can put them outside the gap.", "cells": "The film is modelled by 5 periodic cells, with no surface, which were chosen from 12 for a low energy and a wide gap. Each was built from chosen groups, with no dangling bond, by Wooten, Winer and Weaire's bond switching on our own rough springs, at a chosen 2.18 g/cm³, so its chemistry is assumed, and a deposited film has more defects. The learned potential PET-MAD-S 1.6 then relaxed each, with or without a brief anneal, and kept whichever of 40 or more local disturbances lowered it, and r²SCAN+rVV10 relaxed it to zero stress. This record uses 2 of them.", "check_against_measurements": "This film and charge haven't been checked. In the method's main check, which it missed, singly charged ions' barriers in SiO₂ and As₂Se₃ were about a quarter too low. Six looser comparisons were from 56% too low to 31% too high, and four disputed or doubtful measurements were missed by factors of 2 to 9.", "known_errors": "Cells' barriers scatter by a median 21% of their mean. A missed chain leaves a barrier too high, and a missed site too low. Searched twice as hard from another seed, 11 barriers under 2.8 eV moved by a mean of 7% (37% at worst). Higher ones are usually too high: 11 moved by a mean of 12% (39% at worst), mostly downwards. The RPA, at r²SCAN's structures, differed from 113 full shells' barriers by a mean of 4%, and VASP's r²SCAN from 14 barriers by 1%. In cells four times as large, 9 barriers at charge +1 moved by a mean of 1.4%, and 3 other saddles weren't found again. Real films have rarer and deeper traps, and other defects, than a few small cells do.", "film_alone": {"atoms_in_a_cell": {"Si": 28, "B": 6, "P": 4, "O": 75}, "density_g_per_cm3": 2.26, "r²SCAN_permittivity_at_Γ_as_a_median_of_three_cells": {"static": 3.95, "optical": 2.19}, "gap_at_Γ_eV": {"r²SCAN": 5.89, "r²SCAN+rVV10": 5.76, "PBEsol": 5.25, "HSE06": 7.01, "DD-PBE0": 9.91}}, "definitions": "A cell's barrier is the highest top on the lowest chain of hops found that takes the guest from its lowest site to a site at least 10 Å away, and counts from the lowest site. The search, in r²SCAN, pulled the guest from the low sites in many directions, ran elastic bands between some of them, converged the saddles that mattered, and relaxed to both sides of each. The other methods were run only at the first site and r²SCAN's one or two highest tops, so they can miss their own highest. It's that atom's own barrier, with no field and no other defect. The charge is the whole cell's, and the barrier has no correction for its images. The film's strain energy is that of its atoms as they stand, with the guest taken away, over the untouched film. Its lasting change compares the last site with the first, each emptied and relaxed. Two of the film's atoms count as bonded up to 0.33 Å over their covalent radii's sum, unless both are Si, Ge, B or P and they share two or more N, O or C neighbours. A bond is listed as broken or made only if their distance also changes by over 0.5 Å, and a metal's contacts with metals, Si or Ge aren't listed.", "this_charge's_mean_energy_over_the_stablest_at_mid-gap_eV": {"r²SCAN": 0.0, "HSE06": 0.0}, "mean_barrier_eV": {"r²SCAN": 5.29, "r²SCAN+rVV10": 5.24, "PBEsol": 4.67, "HSE06": 5.24, "DD-PBE0": 5.35}, "methods_spread_percent_of_r²SCAN's": 13, "methods_agree_on_the_cells'_order": true, "rates": {"about": "log₁₀ of the rate a second of such a move, from each method's mean barrier, with an assumed prefactor of 10¹³ a second, no field, and the film and the charge unchanged. An error of 0.2 eV is 1.5 powers of ten at 400 °C.", "100 °C": {"r²SCAN": -58.4, "r²SCAN+rVV10": -57.8, "PBEsol": -50.1, "HSE06": -57.8, "DD-PBE0": -59.3, "r²SCAN's_slowest_and_fastest_cells": [-63.2, -53.6]}, "400 °C": {"r²SCAN": -26.6, "r²SCAN+rVV10": -26.2, "PBEsol": -22.0, "HSE06": -26.2, "DD-PBE0": -27.1, "r²SCAN's_slowest_and_fastest_cells": [-29.3, -23.9]}}, "by_cell": {"cell 1": {"search": "239 pulls (53 of them drawing together atoms of the film that had lost a bond) and 8 bands met 139 sites and 5 converged saddles, in 15,641 force calls, of which the last 7,885 gained little or nothing.", "barrier_eV": {"r²SCAN": 5.64, "r²SCAN+rVV10": 5.59, "PBEsol": 4.83, "HSE06": 5.54, "DD-PBE0": 5.65}, "r²SCAN": {"lowest_site": {"film's_bonds_changed": {"broken": {"P–O": 3}, "made": {"P–O": 1}}, "neighbours_Å": "O 1.93, O 1.96, O 1.97, O 2.06, O 2.67", "guest's_Bader_charge_e": 2.68, "cell's_moment_μB": 1.0, "guest's_Hirshfeld_moment_μB": 0.04, "highest_filled_level": {"over_the_film's_valence_edge_eV": 1.75, "share_on_the_guest": 0.03}, "lowest_empty_level": {"over_the_film's_valence_edge_eV": 3.75, "share_on_the_guest": 0.11}, "film's_strain_energy_eV": 11.89, "atoms_within_3.6_Å_of_the_guest_xyz": "O -1.92 0.16 0.03; O 0.11 1.74 0.89; O 0.74 0.29 -1.80; O 0.68 -1.35 1.40; O -0.62 -2.26 -1.29; O 2.58 1.38 1.25; Si 1.36 2.39 1.63; Si -3.15 0.73 0.91; Si 0.35 0.09 -3.35; P 0.63 -1.87 2.90"}, "highest_top": {"distance_from_the_lowest_site_Å": 7.6, "film's_bonds_changed_since_then": {"broken": {"Si–O": 1, "P–O": 1}, "made": {"Si–O": 2, "B–O": 1, "P–O": 2}}, "neighbours_Å": "O 1.83, O 2.25, O 2.35, O 2.48, O 2.54, O 2.62, O 2.74", "guest's_Bader_charge_e": 2.1, "cell's_moment_μB": 1.0, "guest's_Hirshfeld_moment_μB": 0.8, "highest_filled_level": {"over_the_film's_valence_edge_eV": 2.27, "share_on_the_guest": 0.72}, "lowest_empty_level": {"over_the_film's_valence_edge_eV": 3.85, "share_on_the_guest": 0.63}, "film's_strain_energy_eV": 9.74, "atoms_within_3.6_Å_of_the_guest_xyz": "O 0.60 -1.58 0.70; O -1.84 -1.26 0.32; O -0.92 0.22 2.15; O 1.35 2.07 0.12; O 2.53 -0.15 0.02; O -0.12 0.11 -2.61; O -0.97 2.45 -0.77; Si -2.19 -0.81 1.88; O -0.86 -2.19 -1.88; Si 0.04 3.05 0.41; Si -1.47 -2.72 -0.48; Si 2.85 1.42 -0.15; O -0.60 2.66 1.81; Si 2.75 -1.79 -0.18; O 2.10 -2.07 -1.65; B 0.58 1.19 -3.15; Si -0.44 1.58 3.03; Si -0.44 -1.42 -3.22"}, "hops": [{"top_eV": 2.98, "top_is": "the highest point of a pull or a band, as no saddle converged", "neighbours_at_the_top_Å": "O 1.92, O 1.94, O 2.34, O 2.95", "next_site_eV": 2.12, "neighbours_there_Å": "O 1.92, O 2.01, O 2.29, O 2.57", "guest_moves_Å": 3.4, "film's_largest_move_Å": 3.8, "lesser_sites_passed": 3}, {"top_eV": 4.09, "top_is": "the highest point of a pull or a band, as no saddle converged", "neighbours_at_the_top_Å": "O 1.91, O 2.46, O 2.54, O 2.56, O 2.68, O 3.00", "next_site_eV": 1.63, "neighbours_there_Å": "O 1.94, O 2.04, O 2.23, O 2.44", "guest_moves_Å": 2.3, "film's_largest_move_Å": 1.5}, {"top_eV": 4.26, "top_is": "the highest point of a pull or a band, as no saddle converged", "neighbours_at_the_top_Å": "O 2.21, O 2.25, O 2.35, O 2.37, O 2.40, O 2.53, O 2.92, O 2.98", "next_site_eV": 2.47, "neighbours_there_Å": "O 1.86, O 2.13, O 2.29, O 2.44, O 2.64, O 2.92", "guest_moves_Å": 1.4, "film's_largest_move_Å": 1.1}, {"top_eV": 5.1, "top_is": "the highest point of a pull or a band, as no saddle converged", "neighbours_at_the_top_Å": "O 1.79, O 2.21, O 2.26, O 2.36, O 2.43", "next_site_eV": 1.72, "neighbours_there_Å": "O 1.97, O 2.04, O 2.07, O 2.42, O 2.65", "guest_moves_Å": 0.5, "film's_largest_move_Å": 1.3, "lesser_sites_passed": 1}, {"top_eV": 5.64, "top_is": "the highest point of a pull or a band, as no saddle converged", "neighbours_at_the_top_Å": "O 1.83, O 2.25, O 2.35, O 2.48, O 2.54, O 2.62, O 2.74", "next_site_eV": 3.56, "neighbours_there_Å": "O 2.00, O 2.16, O 2.29, O 2.31, O 2.45, O 2.48, O 2.77", "guest_moves_Å": 4.9, "film's_largest_move_Å": 5.2, "lesser_sites_passed": 4}, {"top_eV": 4.62, "neighbours_at_the_top_Å": "O 1.95, O 2.09, O 2.21, O 2.27", "next_site_eV": 3.78, "neighbours_there_Å": "O 1.98, O 2.10, O 2.30, O 2.32, O 2.40, O 2.50", "guest_moves_Å": 3.0, "film's_largest_move_Å": 2.2}], "film's_bonds_changed_at_the_end": {"broken": {"Si–O": 1, "B–O": 1, "P–O": 1}, "made": {"Si–O": 1, "B–O": 1, "P–O": 2}}, "lasting_change_in_the_film_eV": -4.01}}, "cell 2": {"search": "3 paths that a learned potential proposed, 229 pulls (42 of them drawing together atoms of the film that had lost a bond) and 5 bands met 162 sites and 14 converged saddles, in 16,371 force calls, of which the last 7,606 gained little or nothing.", "barrier_eV": {"r²SCAN": 4.93, "r²SCAN+rVV10": 4.89, "PBEsol": 4.52, "HSE06": 4.94, "DD-PBE0": 5.05}, "r²SCAN": {"lowest_site": {"film's_bonds_changed": {"broken": {"P–O": 3}, "made": {"P–O": 1}}, "neighbours_Å": "O 1.95, O 1.97, O 1.97, O 2.02, O 2.54", "guest's_Bader_charge_e": 2.72, "cell's_moment_μB": 1.0, "guest's_Hirshfeld_moment_μB": 0.04, "highest_filled_level": {"over_the_film's_valence_edge_eV": 1.49, "share_on_the_guest": 0.03}, "lowest_empty_level": {"over_the_film's_valence_edge_eV": 3.46, "share_on_the_guest": 0.09}, "film's_strain_energy_eV": 12.14, "atoms_within_3.6_Å_of_the_guest_xyz": "O -0.65 -1.84 -0.09; O -1.44 0.54 -1.23; O 1.30 0.78 -1.26; O -0.27 1.26 1.56; O 1.69 -1.19 1.48; Si 1.99 2.22 -1.23; O 0.97 3.12 -0.27; Si -1.84 1.22 -2.62; Si -1.73 -3.00 -0.30; P -0.15 2.49 2.53; O -1.83 -1.50 2.68"}, "highest_top": {"distance_from_the_lowest_site_Å": 8.0, "film's_bonds_changed_since_then": {"broken": {"B–O": 1, "P–O": 2}, "made": {"B–O": 1, "P–O": 3}}, "neighbours_Å": "O 1.93, O 2.07, O 2.27, O 2.30, O 2.33, O 2.77, O 2.84", "guest's_Bader_charge_e": 2.19, "cell's_moment_μB": 1.0, "guest's_Hirshfeld_moment_μB": 0.74, "highest_filled_level": {"over_the_film's_valence_edge_eV": 2.54, "share_on_the_guest": 0.65}, "lowest_empty_level": {"over_the_film's_valence_edge_eV": 3.98, "share_on_the_guest": 0.64}, "film's_strain_energy_eV": 10.69, "atoms_within_3.6_Å_of_the_guest_xyz": "O 1.66 -0.59 0.80; O 0.54 1.96 -0.38; O -0.57 -2.20 0.02; O -0.97 -0.66 -1.99; O -1.27 -0.57 1.87; O -2.67 0.49 -0.54; O 2.27 -0.24 -1.68; Si -1.52 -2.13 1.38; Si -0.93 -2.29 -1.62; Si -2.20 0.47 -2.11; Si 3.00 0.20 1.24; Si -1.75 0.73 2.81; O -1.57 1.91 -2.41; P 0.56 3.44 -0.16; O -2.62 1.61 1.76; O 3.11 1.65 0.54"}, "hops": [{"top_eV": 1.87, "neighbours_at_the_top_Å": "O 2.00, O 2.06, O 2.12, O 2.15, O 2.51", "next_site_eV": 0.89, "neighbours_there_Å": "O 1.94, O 1.95, O 1.99, O 2.14, O 2.59, O 2.85", "guest_moves_Å": 1.3, "film's_largest_move_Å": 3.0, "lesser_sites_passed": 2}, {"top_eV": 3.82, "neighbours_at_the_top_Å": "O 1.83, O 2.15, O 2.31, O 2.58, O 2.72", "next_site_eV": 2.35, "neighbours_there_Å": "O 1.75, O 2.14, O 2.35, O 2.64", "guest_moves_Å": 3.2, "film's_largest_move_Å": 2.1, "lesser_sites_passed": 2}, {"top_eV": 3.63, "neighbours_at_the_top_Å": "O 1.74, O 2.46, O 2.51, O 2.78, O 2.91", "next_site_eV": 1.9, "neighbours_there_Å": "O 1.85, O 2.17, O 2.26, O 2.37", "guest_moves_Å": 3.7, "film's_largest_move_Å": 2.6, "lesser_sites_passed": 2}, {"top_eV": 3.92, "top_is": "the highest point of a pull or a band, as no saddle converged", "neighbours_at_the_top_Å": "O 1.96, O 2.08, O 2.16, O 2.31, O 2.46, O 2.68", "next_site_eV": 1.99, "neighbours_there_Å": "O 1.99, O 2.01, O 2.17, O 2.29, O 2.50, O 2.70", "guest_moves_Å": 3.1, "film's_largest_move_Å": 1.4, "lesser_sites_passed": 2}, {"top_eV": 4.93, "top_is": "the highest point of a pull or a band, as no saddle converged", "neighbours_at_the_top_Å": "O 1.93, O 2.07, O 2.27, O 2.30, O 2.33, O 2.77, O 2.84", "next_site_eV": 3.57, "neighbours_there_Å": "O 1.82, O 2.07, O 2.40, O 2.42, O 2.65, O 2.65, O 2.75", "guest_moves_Å": 1.6, "film's_largest_move_Å": 2.5}, {"top_eV": 4.82, "top_is": "the highest point of a pull or a band, as no saddle converged", "neighbours_at_the_top_Å": "O 1.83, O 2.05, O 2.30, O 2.32, O 2.56, O 2.68, O 2.69", "next_site_eV": 3.91, "neighbours_there_Å": "O 1.86, O 2.10, O 2.27, O 2.44, O 2.50, O 2.55, O 2.75", "guest_moves_Å": 2.6, "film's_largest_move_Å": 0.6, "lesser_sites_passed": 1}], "film's_bonds_changed_at_the_end": {"broken": {"B–O": 1, "P–O": 2}, "made": {"Si–O": 1, "B–O": 1, "P–O": 3}}, "lasting_change_in_the_film_eV": -3.03}}}, "doubts": ["Some of these results are doubtful; see the notes after them."], "notes_on_the_results": {"doubts": ["The highest top in cell 1 is the highest point of a pull or a band, as no saddle converged, so it's rough.", "The highest top in cell 2 is the highest point of a pull or a band, as no saddle converged, so it's rough."]}, "run_times": ["further relaxations at one charge, in r²SCAN at the searches' cutoff, in our DFT code, 2 runs (114 atoms): 170 to 212 s each on one H100.", "a stretch of the search for hops, in r²SCAN at the searches' cutoff, in our DFT code, 4 runs (114 atoms): 722 to 2,739 s each on one H100.", "searches for saddles and their ends with a learned potential, and not DFT, 4 runs (114 atoms): 636 to 912 s each on one shared H100.", "single points in r²SCAN, with the search for lower states, in our DFT code, 8 runs (113 to 114 atoms): 137 to 900 s each on 8 vCPUs (AMD EPYC 9755).", "single points in r²SCAN, then r²SCAN+rVV10, then PBEsol, with the search for lower states, in our DFT code, 5 runs (114 atoms): 235 to 446 s each on 8 vCPUs (AMD EPYC 9755).", "single points in HSE06, then DD-PBE0, with the search for lower states, in our DFT code, 5 runs (114 atoms): 24 to 39 s each on one H100.", "relaxations of the film with the guest taken out, in r²SCAN at the searches' cutoff, in our DFT code, 2 runs (113 atoms): 473 to 747 s each on 4 vCPUs (AMD EPYC 9755).", "saddles from proposed paths, in r²SCAN at the searches' cutoff, in our DFT code (114 atoms): 281 s on one H100."]}